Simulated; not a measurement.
{"formula": "K2Zn2Be2Si3O11", "space_group": "Imma", "property": "orbital make-up of the electronic states", "method": {"name": "r²SCAN, with Löwdin's projections of the states", "program": "our DFT code", "known_error": "In our tests on 61 crystals, our DFT code and VASP agreed within 0.05 eV on a centre and 1 point on a share nine times in ten, but another choice of orbitals often changes a share by 10 to 60% of itself, and typically moves a centre by 0.1 eV, or by 0.3 for an early metal's d and 0.7 for a metal's p."}, "notes": ["Our DFT code projects the states on free atoms' orbitals, made orthogonal by Löwdin's method, and our own script averages over energy, so counts and shares are approximate.", "A shell's centre is the mean energy of the middle 80% of its filled states, over all its element's atoms, and its marks are the means around their 10% and 90% points. Its count includes its share of the bonds, so a formally empty shell has one too.", "What a shell has below the lowest energy that is counted, as in the 2s bands of N, O and F, is left out, so its count can be short.", "In our tests against measurement (in arXiv:1505.05245 and arXiv:2007.11150), r²SCAN put the d states of Zn and Cd 1.6 to 3.2 eV too high.", "Energies are from the valence-band top, and states are counted down to −12 eV, or −17 for K 3p and Zn 3d. A shell may have gaps between its marks, so its centre is a mean and needn't be a level. Weight in a distant band can pull a mark far out, and the centre too.", "The shares of the highest filled and the lowest empty state are means over any states that are degenerate with them. Those within 0.3 eV can differ, since a flatter band nearby can outweigh that state.", "The remaining notes are on the crystal's structure and ground state.", "The gap in r²SCAN is typically 20 to 30% too narrow, by our tests."], "caution": "Some of these results are doubtful; see the notes after them.", "values": {"filled_shells": {"K 3p": {"electrons_per_atom": 6.0, "centre_eV": -11.37, "lower_mark_eV": -11.7, "upper_mark_eV": -11.1}, "Zn 3d": {"electrons_per_atom": 9.9, "centre_eV": -4.27, "lower_mark_eV": -5.6, "upper_mark_eV": -2.0}, "Si 3p": {"electrons_per_atom": 0.9, "centre_eV": -4.26, "lower_mark_eV": -6.2, "upper_mark_eV": -1.8}, "O 2p": {"electrons_per_atom": 5.2, "centre_eV": -2.7, "lower_mark_eV": -5.9, "upper_mark_eV": -0.6}}, "shares_within_0.3_eV_of_the_valence_band_top_percent": {"O 2p": 95, "Zn 3d": 2, "the rest": 2}, "shares_within_0.3_eV_of_the_conduction_band_bottom_percent": {"O 2p": 7, "Si 3p": 2, "the rest": 91}, "shares_of_the_highest_filled_state_percent": {"O 2p": 98, "the rest": 1}, "shares_of_the_lowest_empty_state_percent": {"O 2p": 5, "Si 3p": 1, "the rest": 94}}, "structure": {"cell": {"a": 6.754, "b": 9.63, "c": 14.974}, "sites": [["K", "4e", 0, 0.25, 0.0507], ["K", "4e", 0, 0.25, 0.6377], ["Zn", "8g", 0.25, 0.0995, 0.25], ["Be", "8f", 0.3255, 0, 0], ["Si", "4e", 0, 0.25, 0.4022], ["Si", "8h", 0, 0.0901, 0.8657], ["O", "4e", 0, 0.25, 0.8259], ["O", "8h", 0, 0.0092, 0.2243], ["O", "8h", 0, 0.1115, 0.464], ["O", "8i", 0.1974, 0.25, 0.3391], ["O", "16j", 0.1995, 0.0652, 0.9209]], "relaxed_in": "r²SCAN", "starting_structure": "a measured one from the Crystallography Open Database"}, "ground_state": {"method": "r²SCAN", "program": "our DFT code", "energy_above_hull_meV_per_atom": 0, "magnetic_order": "none"}, "notes_on_the_results": {"notes": ["The highest energy at which K 3p holds most of the states is −11.06 eV, and the next band begins 3.20 eV above that.", "The rest of the states lies in shells that aren't named, such as most elements' outer s, or in no orbital, as between the atoms. At the conduction-band bottom it is so large that the named shells are a poor description. Most metals' empty p shells aren't projected on, so their neighbours' counts and shares take in part of that weight."]}, "run_times": {"this_property": ["Our DFT code, r²SCAN single point with density of states (40 atoms, 5×5×5 k-mesh, 10×10×10 k-mesh for the density of states): 1.7 min on 16 vCPUs (AMD EPYC)."]}}